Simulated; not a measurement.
{"formula": "Sc2HfAs3", "space_group": "I4/mmm", "property": "Bader charges", "method": {"name": "r²SCAN, with Bader's analysis of the density", "program": "our DFT code", "known_error": "In our tests on over 100 crystals, our DFT code's and VASP's mean charges of an element differed by 0.01 e in the median, and by about 0.3 e at most, in perchlorates, where our DFT code's match a calculation with all the electrons."}, "notes": ["A Bader charge is not an oxidation state: in a salt it's usually smaller, and in an alloy it also counts how the atoms share the space.", "Our own script averages the atoms' charges, and gives any maximum of the density on a bond between two like atoms of a non-metal or metalloid to those atoms.", "Electrons between the atoms, as in an electride, count as an atom's unless the density has a maximum there.", "The values leave out spin–orbit coupling."], "structure": {"cell": {"a": 3.848, "c": 16.307}, "sites": [["Sc", "4e", 0, 0, 0.3321], ["Hf", "2a", 0, 0, 0], ["As", "2b", 0, 0, 0.5], ["As", "4e", 0, 0, 0.1654]], "relaxed_in": "r²SCAN", "starting_structure": "a calculated one from the Alexandria database"}, "values": {"mean_charges_e": {"Sc": 1.65, "Hf": 1.81, "As": -1.7}, "mean_basin_volumes_Å3": {"Sc": 11.0, "Hf": 14.2, "As": 28.2}}, "ground_state": {"method": "r²SCAN", "program": "our DFT code", "energy_above_hull_meV_per_atom": 9, "magnetic_order": "none"}, "run_times": {"this_property": ["Our DFT code, r²SCAN single point with Bader charges (6 atoms, 800 k-points): 17 s on 4 vCPUs (AMD EPYC)."]}}